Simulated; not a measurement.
{"formula": "Rb2VS3", "space_group": "Cmcm", "property": "band gap", "method": {"name": "HSE06, without phonons or spin–orbit coupling", "program": "dft", "known_error": "In our tests on 44 magnetic insulators of 3d metals, HSE06 missed the measured gap, mostly an edge of absorption, by 0.7 eV on average, and was usually too wide."}, "notes": ["HSE06 can open a false gap in a magnetic chalcogenide, pnictide or intermetallic compound of V, Cr, Fe, Co or Ni that is really a metal, or make a real gap far too wide: in one of our tests three times the measured one.", "Coordinates of k are in the reciprocal axes of the conventional cell.", "The remaining notes are on the crystal's structure and ground state.", "r²SCAN+rVV10 can choose the wrong magnetic order, or give one to a crystal that really has none."], "caution": "The crystal's structure or ground state is in some doubt; see the notes after the results.", "values": {"band_gap_eV": 1.96, "gap_type": "direct", "valence_top_at": "zone-boundary point k = (1, 0, 0)", "conduction_bottom_at": "zone-boundary point k = (1, 0, 0)", "least_direct_gap_eV": 1.96}, "structure": {"cell": {"a": 11.677, "b": 8.681, "c": 6.443}, "sites": [["Rb", "8g", 0.157, 0.1673, 0.25], ["V", "4c", 0, 0.5878, 0.25], ["S", "4c", 0, 0.837, 0.25], ["S", "8e", 0.3691, 0, 0]], "relaxed_in": "r²SCAN+rVV10", "starting_structure": "a calculated one from the Alexandria database"}, "ground_state": {"method": "r²SCAN+rVV10", "program": "dft", "energy_above_hull_meV_per_atom": 27, "band_gap_eV": 0.98, "magnetic_order": "ferromagnetic", "kind_of_order_is_decided_in_this_method": false}, "notes_on_the_results": {"notes": ["Both edges belong to the majority spin.", "The remaining notes are on the crystal's structure and ground state.", "Another structure of this formula, one built by analogy with a form of Rb₂VSe₃, in space group P-1, lies 24 meV per atom below the crystal.", "The magnetic order is undecided, since the lowest states are too close to rank with confidence."]}, "run_times": {"this_property": ["HSE06 single point with band energies (12 atoms, 36 k-points, bands at 6 k-points, spin-polarised): 39 s on 16 vCPUs (Intel Xeon)."]}}